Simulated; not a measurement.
{"formula": "Y2Ni16Al", "space_group": "R3m", "property": "magnetocrystalline anisotropy and orbital moments", "method": {"name": "r²SCAN with spin–orbit coupling, in the projected form, by second variation, summed by tetrahedra, without the spins' canting", "program": "dft", "known_error": "On 20 ferromagnetic metals in our tests, given their measured structures and orders, it had the measured easy direction for 16 and the anisotropy constant within a factor of two for 10, but another order can reverse its sign. r²SCAN has no unique form for spins that can tilt. On 60 random magnets with small cells, in the DFT code but with smearing, older PAW data and coarser k-meshes, the spin–orbit part in its multicollinear form, which we trust less, differed from the projected form's by a median of 21%, and had the other sign for 6."}, "notes": ["The anisotropy field is 2K/M, the magnetic hardness is √(K/μ₀M²), and the bound on the energy product is for a coercivity as large as that field.", "The anisotropy is for 0 K, and includes the dipolar energy. We haven't tested the orbital moments against measurements.", "An element's sites are numbered as they come in the structure.", "The remaining notes are on the crystal's structure and ground state.", "r²SCAN can give a metal moments that are too large, or that the real one lacks, and can choose the wrong order."], "structure": {"cell": {"a": 8.219, "c": 12.031}, "sites": [["Y", "3a", 0, 0, 0], ["Y", "3a", 0, 0, 0.3126], ["Ni", "3a", 0, 0, 0.552], ["Ni", "9b", 0.1654, 0.8346, 0.8309], ["Ni", "9b", 0.1675, 0.8325, 0.1423], ["Ni", "9b", 0.1677, 0.8323, 0.4873], ["Ni", "18c", -0.0002, 0.2957, 0.653], ["Al", "3a", 0, 0, 0.7436]], "relaxed_in": "r²SCAN", "starting_structure": "a calculated one from the Alexandria database"}, "values": {"anisotropy_constant_MJ_per_m3": 0.57, "anisotropy_energy_meV_per_magnetic_atom": 0.052, "easy_axis": "c", "direction_is_clear_of_the_k_point_error": true, "anisotropy_field_T": 4.5, "magnetic_hardness_parameter": 2.66, "bound_on_the_energy_product_kJ_per_m3": 20, "spin_magnetisation_T": 0.32, "orbital_moments_μB": {"spins along c": {"Y1": -0.006, "Y2": -0.006, "Ni1": 0.04, "Ni2": 0.033, "Ni3": 0.033, "Ni4": 0.032, "Ni5": 0.036}, "spins along a": {"Y1": -0.004, "Y2": -0.004, "Ni1": 0.023, "Ni2": 0.03, "Ni3": 0.034, "Ni4": 0.029, "Ni5": 0.039}}}, "ground_state": {"method": "r²SCAN", "program": "dft", "energy_above_hull_meV_per_atom": 31, "magnetic_order": "ferromagnetic"}, "notes_on_the_results": {"notes": ["Spin–orbit coupling is added to the collinear state by second variation. In r²SCAN the spin moments within atomic spheres are Y1 −0.08, Y2 −0.08, Ni1 0.34, Ni2 0.46, Ni3 0.49, Ni4 0.48, Ni5 0.51 μB.", "The easy axis is c. Spins at right angles to it, along a, cost 0.052 meV per magnetic atom more, so K = 0.57 MJ/m³, to within about 0.05 from the k-points and how they are summed.", "In meV per magnetic atom, the energy along a less that along c is made of +0.045 from spin–orbit coupling in second variation with smearing, +0.006 from removing the smearing and +0.001 from the dipolar fields between the atoms (without a sample's shape). Half the change in each element's spin–orbit energy is Y +0.001, Ni +0.043, Al +0.000. That splits what two elements cause together equally between them, and would add up to the first part if second order were exact.", "Orbital moments are means over a site's atoms, projected on orthogonalised (Löwdin) atomic orbitals, in second variation, and positive where parallel to the atom's spin.", "The dipolar part is summed over the spin density of the run without spin–orbit coupling. It leaves out each atom's field on itself, taking an atom to be all the points that lie nearest to it.", "In its projected form, r²SCAN sees the spin density only along the direction that is being tested, so a tilt of the spins away from that direction has no exchange field. Symmetry lets the spins cant when they lie along some of these directions. The projected form leaves out the energy of that canting, which can exceed the whole anisotropy, and reverse its sign.", "The finest k-mesh has 1,400 points. The directions' energies are summed on it by tetrahedra, which have no smearing but converge more slowly with the k-mesh. The density, the spin and orbital moments and the elements' shares have a Gaussian smearing of 0.1 eV. The PAW data and the cutoff, of 528 eV, are the defaults of the DFT code."]}, "run_times": {"this_property": ["r²SCAN single point (19 atoms, 175 k-points, spin-polarised): 2.9 min on 8 vCPUs (Intel Xeon).", "NumPy and SciPy, dipolar sum over the spin density: 18 s on 8 vCPUs (Intel Xeon).", "r²SCAN single point with force-theorem magnetic anisotropy, continued from the converged state (19 atoms, 175 k-points, 1,400-point k-mesh for the non-self-consistent bands, spin-polarised): 9.3 min on 8 vCPUs (Intel Xeon).", "Together these used 1.7 vCPU-hours."]}}